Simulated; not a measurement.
{"formula": "AgNb2F12", "space_group": "P-1", "property": "band gap and magnetic moments under pressure", "method": {"name": "r²SCAN+rVV10, from cells of slightly less and more volume with the shape and atoms relaxed, at 0 K", "program": "dft", "known_error": "In our tests of r²SCAN on nine mostly stiff crystals without moments, the gap's dE/d ln V was on average 1.0 eV from the measured one and its dE/dP 7 meV per GPa, though a soft crystal's error per GPa can be many times that, and those tests say nothing of a magnet's slopes."}, "notes": ["Its molecules, chains or layers are only weakly bound to one another, so the modulus, and any slope per GPa, is rough.", "The remaining notes are on the crystal's structure and ground state.", "Without a U, the gap in r²SCAN+rVV10 of a compound with moments on an open d shell can be several times too narrow.", "r²SCAN+rVV10 can choose the wrong magnetic order, or give one to a crystal that really has none."], "caution": "The crystal's structure or ground state is in some doubt; see the notes after the results.", "structure": {"cell": {"a": 4.973, "b": 5.422, "c": 8.81, "alpha": 76.46, "beta": 88.35, "gamma": 65.26}, "sites": [["Ag", "1a", 0, 0, 0], ["Nb", "2i", 0.2326, 0.5262, 0.7211], ["F", "2i", 0.1677, 0.2449, 0.2736], ["F", "2i", 0.1807, 0.2804, 0.6239], ["F", "2i", 0.1997, 0.2779, 0.9244], ["F", "2i", 0.2873, 0.7415, 0.8659], ["F", "2i", 0.2954, 0.7512, 0.5453], ["F", "2i", 0.3526, 0.6892, 0.2254]], "relaxed_in": "r²SCAN+rVV10", "starting_structure": "a guess, made by putting other elements into another crystal's structure, and relaxing or resizing it with learned potentials"}, "values": {"gap_slope_with_pressure_meV_per_GPa": -59.3, "gap_slope_with_log_volume_eV": 1.2, "least_direct_gap_slope_with_log_volume_eV": 1.21, "log_moment_slope_with_log_volume": 0.03, "hydrostatic_bulk_modulus_GPa": 20.3}, "ground_state": {"method": "r²SCAN+rVV10", "program": "dft", "energy_above_hull_meV_per_atom": 0, "band_gap_eV": 1.34, "magnetic_order": "ferromagnetic", "kind_of_order_is_decided_in_this_method": false}, "notes_on_the_results": {"notes": ["With 2% less and more volume (steps of 0.02 in ln V), and the shape and atoms relaxed, in the same magnetic order, the pressure changes by +0.44 and −0.37 GPa, which is a bulk modulus of 20.3 GPa. Each 1% of volume changes a by 0.46%, b by 0.30% and c by 0.28%, and the angles too.", "The r²SCAN+rVV10 gap changes by −24 meV when squeezed and by +24 meV when stretched, so dE/d ln V is 1.20 eV and dE/dP is −59.3 meV per GPa.", "The gap stays direct, so the least direct gap has nearly the same slope.", "The integral of the spin density's size, which is 0.07 μB per atom, changes by −0.07% when squeezed and by +0.06% when stretched, so d ln m/d ln V is 0.03. The net moment doesn't change.", "The remaining notes are on the crystal's structure and ground state.", "The magnetic order is undecided, since the lowest states are too close to rank with confidence."]}, "run_times": {"this_property": ["r²SCAN+rVV10 relaxation in a fixed cell, 11 runs (15 atoms, 216 k-points, spin-polarised): from 27 s (1 step) to 88 s (5 steps) on 16 vCPUs (AMD EPYC), summing to 11 min.", "r²SCAN+rVV10 single point with band energies, 3 runs (15 atoms, 216 k-points, spin-polarised): from 23 s (bands at 92 k-points) to 27 s (bands at 98 k-points) on 16 vCPUs (AMD EPYC), summing to 76 s.", "Together these used 3.3 vCPU-hours."]}}